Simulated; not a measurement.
{"formula": "Ca3DyAs3", "space_group": "Cc", "property": "band gap", "method": {"name": "HSE06, without phonons or spin–orbit coupling", "program": "our DFT code", "known_error": "In our tests on six semiconductors with 4f electrons in the core, HSE06's gap was narrower than the measured one, mostly an edge of absorption, by 0.35 eV on average and by up to 0.6."}, "notes": ["HSE06's band edges were sought on its k-mesh, at points where the ground state's bands lie at or near their edges, and where its own levels pointed to a narrower gap. So a place that symmetry doesn't fix is usually taken from those bands, and is only rough.", "Real 4f levels can lie within the gap, and absorb light below it.", "Coordinates of k are in the reciprocal axes of the conventional cell.", "The remaining notes are on the crystal's structure and ground state.", "Dy is calculated as trivalent, with its 4f electrons held in the core, so their moment and levels are left out. Its PAW file is pslibrary's, regenerated with an added f projector that was set by agreement with VASP."], "values": {"band_gap_eV": 1.43, "gap_type": "indirect", "valence_top_at": "Γ", "conduction_bottom_at": "near k = (0.77, 0.42, −0.4)", "least_direct_gap_eV": 1.66, "least_direct_gap_at": "Γ"}, "structure": {"cell": {"a": 8.835, "b": 12.406, "c": 7.667, "beta": 125.08}, "sites": [["Ca", "4a", 0, 0.0017, 0], ["Ca", "4a", 0.1091, 0.2486, 0.2305], ["Ca", "4a", 0.3086, 0.1833, 0.8554], ["Dy", "4a", 0.0644, 0.4314, 0.8623], ["As", "4a", 0.2408, 0.3812, 0.6125], ["As", "4a", 0.319, 0.0601, 0.4924], ["As", "4a", 0.4265, 0.3097, 0.2309]], "relaxed_in": "r²SCAN+rVV10", "starting_structure": "a guess, made by putting other elements into another crystal's structure, and relaxing or resizing it with learned potentials"}, "ground_state": {"method": "r²SCAN+rVV10", "program": "our DFT code", "energy_above_hull_meV_per_atom": 0, "band_gap_eV": 1.15, "magnetic_order_without_4f_moments": "none"}, "run_times": {"this_property": ["Our DFT code, HSE06 single point with band energies (14 atoms, 45 k-points, bands at 6 k-points): 4.2 min on 16 vCPUs (Intel Xeon)."]}}